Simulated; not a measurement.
{"formula": "ZnS", "space_group": "P3m1", "property": "Bader charges", "method": {"name": "r²SCAN, with Bader's analysis of the density", "program": "our DFT code", "known_error": "In our tests on over 100 crystals, our DFT code's and VASP's mean charges of an element differed by 0.01 e in the median, and by about 0.3 e at most, in perchlorates, where our DFT code's match a calculation with all the electrons."}, "notes": ["A Bader charge is not an oxidation state: in a salt it's usually smaller, and in an alloy it also counts how the atoms share the space.", "Our own script averages the atoms' charges, and gives any maximum of the density on a bond between two like atoms of a non-metal or metalloid to those atoms.", "The remaining notes are on the crystal's structure and ground state.", "The gap in r²SCAN is typically 20 to 30% too narrow, by our tests."], "values": {"mean_charges_e": {"Zn": 0.96, "S": -0.96}, "mean_basin_volumes_Å3": {"Zn": 13.1, "S": 26.0}}, "structure": {"cell": {"a": 3.811, "c": 49.799}, "sites": [["Zn", "1a", 0, 0, 0], ["Zn", "1a", 0, 0, 0.1251], ["Zn", "1a", 0, 0, 0.2503], ["Zn", "1a", 0, 0, 0.4377], ["Zn", "1a", 0, 0, 0.6252], ["Zn", "1a", 0, 0, 0.8126], ["Zn", "1b", "1/3", "2/3", 0.0626], ["Zn", "1b", "1/3", "2/3", 0.3127], ["Zn", "1b", "1/3", "2/3", 0.5002], ["Zn", "1b", "1/3", "2/3", 0.6876], ["Zn", "1b", "1/3", "2/3", 0.8751], ["Zn", "1c", "2/3", "1/3", 0.1877], ["Zn", "1c", "2/3", "1/3", 0.3752], ["Zn", "1c", "2/3", "1/3", 0.5627], ["Zn", "1c", "2/3", "1/3", 0.7501], ["Zn", "1c", "2/3", "1/3", 0.9375], ["S", "1a", 0, 0, 0.0469], ["S", "1a", 0, 0, 0.172], ["S", "1a", 0, 0, 0.2971], ["S", "1a", 0, 0, 0.4846], ["S", "1a", 0, 0, 0.672], ["S", "1a", 0, 0, 0.8594], ["S", "1b", "1/3", "2/3", 0.1095], ["S", "1b", "1/3", "2/3", 0.3596], ["S", "1b", "1/3", "2/3", 0.547], ["S", "1b", "1/3", "2/3", 0.7345], ["S", "1b", "1/3", "2/3", 0.9219], ["S", "1c", "2/3", "1/3", 0.2346], ["S", "1c", "2/3", "1/3", 0.4221], ["S", "1c", "2/3", "1/3", 0.6095], ["S", "1c", "2/3", "1/3", 0.797], ["S", "1c", "2/3", "1/3", 0.9844]], "relaxed_in": "r²SCAN", "starting_structure": "a calculated one from the Materials Project"}, "ground_state": {"method": "r²SCAN", "program": "our DFT code", "energy_above_hull_meV_per_atom": 0, "magnetic_order": "none"}, "run_times": {"this_property": ["Our DFT code, r²SCAN single point with Bader charges (32 atoms, 100 k-points): 29 s on 16 vCPUs (AMD EPYC)."]}}